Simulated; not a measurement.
{"formula": "CdSc2S4", "space_group": "Fd-3m", "property": "each d shell's own U and V, and the gap and moments with them", "method": {"name": "linear response for U and V, starting from the crystal as relaxed in r²SCAN", "program": "dft", "settings": {"element": "Sc"}, "run_in": "PBEsol+U+V", "as_run": ["The DFT code calculated U and V by linear response in PBEsol, without spin and with no atom moved, and repeated that until they were self-consistent."], "by_quantity": ["band gap: PBEsol with its own U and V"], "in_general": "U, the repulsion within a d shell, and V, that with the ligands' p shells, come from their occupations' response to shifted levels, self-consistently in PBEsol, on the ground state's structure and magnetic order. A U belongs to its functional and orbitals, here the 2+ ions'. Gaps missed measured ones by 0.7 eV on average. A 3d oxide's valence top can be falsely O p, as in LiCoO₂. The DFT code calculates the states, their responses and each U and V. Our own scripts take means, gaps and orbitals' shares from its outputs, and the middle of any V that it gives only as a range.", "caveats": ["U and V are calculated, but the orbitals on which they act were chosen here partly for giving gaps nearer to some measured ones, perhaps including this crystal's."]}, "notes": ["The DFT code calculated U and V by linear response in PBEsol, without spin and with no atom moved, and repeated that until they were self-consistent."], "values": {"mean_U_by_linear_response_in_eV": 4.33, "mean_V_to_the_ligands_by_linear_response_in_eV": 0.4, "band_gap_by_PBEsol+U+V_in_eV": 1.52, "largest_moment_of_an_atom_by_PBEsol+U+V_in_μB": 0, "d_share_of_the_valence-band_top_by_PBEsol+U+V_in_%": 0}, "structure": {"origin_choice": 2, "cell": {"a": 10.774}, "sites": [["Cd", "8a", 0.125, 0.125, 0.125], ["Sc", "16d", 0.5, 0.5, 0.5], ["S", "32e", 0.2603, 0.2603, 0.2603]], "relaxed_in": "r²SCAN", "starting_structure": "a calculated one from the Materials Project"}, "notes_on_the_results": {"notes": ["U: Sc 4.33 eV. V: Sc–S 0.40 eV at 2.59 Å.", "Raising the d levels of one Sc atom drives electrons out of its shell at 0.278 per eV with the potential held, and at 0.129 once the other electrons have responded. U is roughly the difference of those two rates' reciprocals.", "Occupations of the natural d orbitals, out of 1: Sc, 1.13 electrons, 0.21 × 2, 0.05 × 3 of each spin.", "Band gap: U and V give 1.52 eV, the same U alone gives 1.51 eV, and plain PBEsol gives 0.81 eV.", "Within 0.3 eV of the k-mesh's band edges, the valence band is 97% S p, and the conduction band 44% Sc d and 54% other orbitals. Here d is counted on the 2+ ions' orbitals, and the other orbitals are all the rest, such as s bands and the other cations' empty shells."]}, "run_times": {"this_calculation": ["PBEsol+U+V self-consistent Hubbard parameters by DFPT with ground states and bands (14 atoms, 2×2×2 k-mesh, 4-point q-mesh): 89 s on 4 vCPUs (AMD EPYC)."]}}